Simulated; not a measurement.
{"formula": "CuGaS2", "space_group": "I-42d", "property": "an insulator's quasiparticle gap, with spin–orbit coupling", "method": {"name": "G₀W₀ with spin–orbit coupling, starting from the crystal as relaxed in r²SCAN", "program": "dft", "run_in": "G₀W₀ with spin–orbit coupling", "as_run": ["G₀W₀ from r²SCAN, by the DFT code, on the structure that r²SCAN relaxed in the DFT code, with the screening's full dependence on frequency and without phonons. Each band edge is then moved as spin–orbit coupling moves it in r²SCAN."], "by_quantity": ["band gap, least direct gap: G₀W₀ from r²SCAN, plus r²SCAN's shift by spin–orbit coupling"], "in_general": "One step of many-body perturbation theory corrects the band edges, usually r²SCAN's. With elements beyond Ni, each then moves as spin–orbit coupling moves it in r²SCAN. Excitons and phonons are left out. On 23 heavy-atom crystals it missed measured gaps by 0.2 eV on average and 0.9 at worst, mostly too wide. Beyond those, CsF's was 0.8 too narrow. Those tests extrapolated the basis, where this calculation takes the DFT code's correction for it, and their errors needn't hold where compact d or f levels form a band edge. The DFT code calculates the quasiparticle levels, and r²SCAN's with and without the coupling. Our own scripts extrapolate the first in k-points, apply the DFT code's correction for the incomplete basis, interpolate them onto the crystal's denser bands, and add the coupling's effect.", "caveats": ["No parameter was fitted to measurement, but r²SCAN is G₀W₀'s usual start here because it came nearest to measured gaps in tests, which may have included this crystal."]}, "notes": ["G₀W₀ from r²SCAN, by the DFT code, on the structure that r²SCAN relaxed in the DFT code, with the screening's full dependence on frequency and without phonons. Each band edge is then moved as spin–orbit coupling moves it in r²SCAN."], "caution": "Some of these results are doubtful; see the notes after them.", "values": {"band_gap_by_G₀W₀_plus_r²SCAN's_shift_by_spin–orbit_coupling_in_eV": 2.15, "least_direct_gap_by_G₀W₀_plus_r²SCAN's_shift_by_spin–orbit_coupling_in_eV": 2.15, "excess_of_the_least_direct_gap_over_the_band_gap_by_G₀W₀_plus_r²SCAN's_shift_by_spin–orbit_coupling_in_eV": 0}, "structure": {"cell": {"a": 5.319, "c": 10.513}, "sites": [["Cu", "4a", 0, 0, 0], ["Ga", "4b", 0, 0, 0.5], ["S", "8d", 0.2501, 0.25, 0.125]], "relaxed_in": "r²SCAN", "starting_structure": "a measured one from the Crystallography Open Database"}, "notes_on_the_results": {"notes": ["Band gap in G₀W₀, with spin–orbit coupling: 2.15 eV, direct, at Γ. Without the coupling the band gap is 2.16 eV. The steps and the error that follow are of that gap.", "In r²SCAN, G₀W₀'s two edge states lie 1.25 eV apart. With bare exact exchange in place of r²SCAN's exchange and correlation they would lie 10.7 eV apart, so screening takes back 8.5 eV. The quasiparticles' weights Z are 0.72 at the top and 0.79 at the bottom.", "Convergence: 75 k-points, with the screening and the empty bands cut off at 100 eV, give an unconverged 1.70 eV between the final edge states. Extrapolating the mesh, from 32 and 75 points, changes that by +0.02 eV. The DFT code's own correction for the incomplete basis, taken from two further runs on that finer mesh, one without it and one with it and with the program's own choice of bands and screening cutoff, changes those states' separation by +0.43 eV. The numerical error is about ±0.25 eV, mostly from the basis. That error's share from the basis isn't measured for this crystal, but is taken as 40% of the correction, and at least 0.25 eV.", "The compact d levels of Cu converge very slowly with the basis in GW, so where they form a band edge, the gap rests on the DFT code's correction for that basis, and may be off by a few tenths of an eV."], "on_the_method": {"caveats": ["The compact d levels of Cu converge very slowly with the basis in GW, so where they form a band edge, the gap rests on the DFT code's correction for that basis, and may be off by a few tenths of an eV.", "The numerical error is about ±0.25 eV, mostly from the basis. That error's share from the basis isn't measured for this crystal, but is taken as 40% of the correction, and at least 0.25 eV."], "uncertainty_of_the_calculation": {"band gap": "0.25 eV"}}}, "run_times": {"this_calculation": ["G₀W₀@r²SCAN quasiparticle energies with their ground state, 2 runs (8 atoms, 382 bands, 100 eV screening cutoff): 93 s (32 k-points) and 4.7 min (75 k-points) on 4 vCPUs (AMD EPYC).", "G₀W₀@r²SCAN quasiparticle energies without the basis correction, with their ground state (8 atoms, 75 k-points, 382 bands, 100 eV screening cutoff): 43 s on 4 vCPUs (Intel Xeon).", "G₀W₀@r²SCAN quasiparticle energies with the basis correction, with their ground state (8 atoms, 75 k-points, 247 bands, 100 eV screening cutoff): 48 s on 4 vCPUs (Intel Xeon).", "r²SCAN single point with band energies, 2 runs (8 atoms, 75 k-points): 4 s (bands at 1 k-point) and 10 s (bands at 16 k-points) on 4 vCPUs (Intel Xeon).", "r²SCAN+SOC single point with band energies (8 atoms, 75 k-points, with a search for the band edges over many further k-points): 45 s on 16 vCPUs (Intel Xeon).", "Together these used 44 vCPU-minutes."]}}